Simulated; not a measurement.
{"formula": "Ba6Ge25", "space_group": "P4_132", "property": "a calculation that gave no result", "of": "relaxed structure and ground state", "method": {"name": "vdW-DF2", "program": "VASP 6.6.1", "in_general": "The crystal is relaxed with density functional theory in VASP, a plane-wave PAW code, using vdW-DF2, a nonlocal van der Waals functional, with spin. DFT starts from a learned potential's guess (PET-MAD or PET-OMat) where that lies near the starting structure, and from the starting structure too where the guess goes far. A few collinear magnetic orders are tried wherever a moment survives, and the relaxation keeps the starting symmetry unless such an order lowers it. All this is at 0 K, for perfectly ordered crystals, without zero-point energy, spin–orbit coupling or a Hubbard U. VASP gives the energies, forces and stresses, and our own optimiser moves the atoms and the cell, with the stress corrected for the finite cutoff."}, "notes": ["Its times may leave out other runs that it had begun."], "structure": {"relaxed_in": null, "starting_structure": "a measured one from the Crystallography Open Database", "before_relaxation": {"space_group": "P4_132", "cell": {"a": 14.556}, "sites": [["Ba", "4a", 0.375, 0.375, 0.375], ["Ba", "8c", 0.0607, 0.0607, 0.0607], ["Ba", "12d", 0.125, 0.1887, 0.4387], ["Ge", "8c", 0.2182, 0.2182, 0.2182], ["Ge", "8c", 0.8249, 0.8249, 0.8249], ["Ge", "12d", 0.125, 0.8309, 0.0809], ["Ge", "24e", 0.0001, 0.2962, 0.0429], ["Ge", "24e", 0.0101, 0.3767, 0.3147], ["Ge", "24e", 0.0834, 0.5847, 0.6468]]}}, "notes_on_the_results": {"notes": ["It was stopped before it finished."]}, "run_times": {"this_calculation": ["The learned potential PET-MAD, first guess at the structure, which DFT may not use (124 atoms): 21 s on 4 vCPUs (AMD EPYC).", "VASP, vdW-DF2 single point (124 atoms, 4 k-points, spin-polarised, light settings): 73 min on 32 vCPUs (AMD EPYC).", "The learned potential PET-OMat, finite-difference Hessian to precondition DFT's relaxation (124 atoms): 21 s on 4 vCPUs (AMD EPYC).", "VASP, vdW-DF2 relaxation, unfinished (124 atoms, 2×2×2 k-mesh): 5.0 h on 32 vCPUs (AMD EPYC).", "Together these used 199 vCPU-hours."]}}